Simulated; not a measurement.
{"formula": "Pd2Se3S", "space_group": "C2/m", "property": "band gap", "method": {"name": "HSE06, without phonons or spin–orbit coupling", "program": "dft", "known_error": "In our tests HSE06 closed several narrow gaps, of up to 0.3 eV, and an optical one of 0.75 eV. A zero can also be false where the real crystal has a lower symmetry."}, "notes": ["The calculation keeps the crystal's symmetry, so it could miss a gap that needs orbitals or charges to order, or atoms to pair."], "structure": {"cell": {"a": 11.681, "b": 3.704, "c": 11.647, "beta": 113.35}, "sites": [["Pd", "4i", 0.1215, 0, 0.3717], ["Pd", "4i", 0.3753, 0, 0.127], ["Se", "4i", 0.1123, 0, 0.723], ["Se", "4i", 0.1413, 0, 0.0249], ["Se", "4i", 0.3568, 0, 0.4754], ["S", "4i", 0.3996, 0, 0.771]], "relaxed_in": "r²SCAN+rVV10", "starting_structure": "a calculated one from the Alexandria database"}, "values": {"band_gap_eV": 0.0}, "ground_state": {"method": "r²SCAN+rVV10", "program": "dft", "energy_above_hull_meV_per_atom": 29, "band_gap_eV": 0.0, "magnetic_order": "none"}, "run_times": {"this_property": ["HSE06 single point with band energies (12 atoms, 100 k-points, bands at 9 k-points): 55 s on 16 vCPUs (Intel Xeon).", "HSE06 single point (12 atoms, 100 k-points): 30 s on 16 vCPUs (AMD EPYC).", "Together these used 23 vCPU-minutes."]}}